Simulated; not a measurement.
{"formula": "CuAlO(AsO4)", "space_group": "P2_1/c", "property": "relaxed structure and formation energy", "method": {"name": "r²SCAN", "program": "dft", "known_error": "On oxides and halides in our tests, it missed measured formation enthalpies by 0.07 eV per atom and volumes by 1% on average. Its competing phases and elements may have used any of our builds. Put on one zero, their energies agreed within 0.13 meV per atom in nine of ten, but about one magnetic run in fifty ended in another state."}, "notes": ["A learned potential took the relaxation's first steps, and DFT finished it. No distortion of lower symmetry was looked for, except any that an order of spins or orbitals brings, so the crystal may be unstable against one.", "The hull is built from a list of measured and predicted phases of these elements, in the same method. Most of those were relaxed by a learned potential and then loosely by DFT, which in a few left the potential's cell as it was.", "In our tests the cohesive energies of 22 transition metals missed by 0.4 eV per atom on average, and a compound carries its elements' errors in proportion.", "A label such as O1 counts that element's sites, in the structure's order.", "The formation energy is relative to fcc Cu, fcc Al, black As (not its usual form) and O₂ molecules.", "Our list of phases has no other structure of this formula, so none was compared.", "r²SCAN can choose the wrong magnetic order, or give one to a crystal that really has none."], "caution": "Some of these results are doubtful; see the notes after them.", "structure": {"cell": {"a": 7.331, "b": 10.206, "c": 5.642, "beta": 100.26}, "sites": [["Cu", "4e", 0.0395, 0.1403, 0.0898], ["Al", "4e", 0.3535, 0.178, 0.5632], ["As", "4e", 0.2267, 0.6099, 0.9222], ["O", "4e", 0.0678, 0.6941, 0.0416], ["O", "4e", 0.1279, 0.5406, 0.6533], ["O", "4e", 0.2632, 0.2224, 0.2661], ["O", "4e", 0.3045, 0.0125, 0.6131], ["O", "4e", 0.405, 0.7032, 0.8757]], "relaxed_in": "r²SCAN", "before_relaxation": {"source": "a measured one from the Crystallography Open Database", "space_group": "P2_1/c", "cell": {"a": 7.335, "b": 10.255, "c": 5.599, "beta": 99.79}, "sites": [["Cu", "4e", 0.0382, 0.1403, 0.0905], ["Al", "4e", 0.3545, 0.177, 0.5645], ["As", "4e", 0.2257, 0.6084, 0.9261], ["O", "4e", 0.0707, 0.6946, 0.047], ["O", "4e", 0.1231, 0.5407, 0.6596], ["O", "4e", 0.2646, 0.2223, 0.2672], ["O", "4e", 0.3016, 0.0136, 0.6156], ["O", "4e", 0.4041, 0.6996, 0.8745]]}}, "values": {"formation_energy_eV_per_atom": -1.823, "energy_above_hull_meV_per_atom": 0, "cohesive_energy_eV_per_atom": 4.89, "band_gap_eV": 1.86, "gap_is_direct": false, "least_direct_gap_eV": 1.88, "density_g_per_cm3": 3.92, "volume_Å3_per_atom": 12.98, "magnetic_order": "antiferromagnetic", "kind_of_order_is_decided_in_this_method": true, "net_moment_μB_per_formula_unit": 0.0, "dimensions_of_bonding": 3, "is_polar": false, "nearest_neighbours_Å": {"As–O": 1.68, "Al–O": 1.75, "Cu–O": 1.95}, "neighbours": {"Cu": "5 O (4 at 1.95 to 1.97 and 1 at 2.41 Å) [distorted CuO₅ square pyramid]", "Al": "4 O (2 at 1.75 and 2 at 1.76 Å) [AlO₄ tetrahedron]", "As": "4 O (3 at 1.68 and 1 at 1.71 Å) [AsO₄ tetrahedron]", "O1": "1 As at 1.68 Å and 2 Cu at 1.95 and 2.41 Å", "O2": "1 As at 1.71 Å and 2 Cu at 1.96 and 1.97 Å", "O3": "2 Al at 1.75 Å (131° apart) and 1 Cu at 1.95 Å", "O4 and O5": "1 As at 1.68 Å and 1 Al at 1.76 Å (As–O–Al 132°)"}, "shortest_distances_of_other_pairs_Å": {"Cu–Al": 2.98, "Cu–Cu": 3.06, "Al–Al": 3.18}, "lowest_mixture_of_other_formulas": [{"formula": "AlAsO4", "space_group": "P3_121", "share_of_atoms": 0.75, "formation_energy_eV_per_atom": -2.175, "structure_is_from": "the Materials Project"}, {"formula": "CuO", "space_group": "C2/c", "share_of_atoms": 0.25, "formation_energy_eV_per_atom": -0.771, "structure_is_from": "the Materials Project"}], "energy_above_that_mixture_meV_per_atom": 0}, "measured": ["Measured at an unlisted temperature: a = 7.335 Å, b = 10.255 Å, c = 5.599 Å and β = 99.79° (Krivovichev et al., Crystallography Reports, 2000; COD 9012640). The relaxed volume is 0.1% larger. In the measured cell, the relaxed fractional coordinates put every atom within 0.06 Å of its measured place.", "Measured: density 3.93 g/cm³ (urusovite, calculated from X-ray cell).", "Measured: volume 12.97 Å³/atom (diffraction)."], "notes_on_the_results": {"notes": ["Through its 5 O, Cu shares an edge with 1 Cu, and corners with 2 Cu (Cu–O–Cu 111°), 2 Al and 4 As. Through its 4 O, Al shares corners with 2 Cu, 2 Al (Al–O–Al 131°) and 2 As. Through its 4 O, As shares corners with 4 Cu and 2 Al.", "The relaxed crystal is itself among the listed phases, one from the Materials Project, and the Materials Project or the COD lists a sample in its space group.", "The band gap is indirect, from the zone-boundary point k = (0, 0.5, 0) to the zone-boundary point k = (0.5, 0.5, 0). The least direct gap lies at the zone-boundary point k = (0.5, 0.5, 0). Here k is in the reciprocal axes of the conventional cell.", "Without a U, the gap in r²SCAN of a compound with moments on an open d shell can be several times too narrow."]}, "run_times": {"relaxation_and_ground_state": ["The learned potential PET-MAD, first guess at the structure, which DFT may not use (32 atoms): 16 s on 4 vCPUs (AMD EPYC).", "r²SCAN single point, 19 runs (spin-polarised): from 9 s (32 atoms, 24 k-points, light settings) to 49 s (32 atoms, 108 k-points) on 16 vCPUs, summing to 5.6 min.", "r²SCAN single point (32 atoms, 24 k-points, light settings): 12 s on 4 vCPUs (AMD EPYC).", "r²SCAN relaxation, 2 runs (32 atoms, 24 k-points, spin-polarised): 20 s (6 steps) and 25 s (5 steps) on 16 vCPUs (AMD EPYC).", "r²SCAN single point with band energies, 2 runs (32 atoms, 108 k-points, spin-polarised): 58 s (bands at 38 k-points) and 80 s (bands at 68 k-points) on 16 vCPUs (AMD EPYC).", "Together these used 2.3 vCPU-hours."]}}